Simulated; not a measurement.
{"formula": "IrSn2", "space_group": "Fm-3m", "property": "relaxed structure and ground state", "method": {"name": "r²SCAN", "program": "dft", "spin_orbit_shift_from": {"band gap": "r²SCAN+SOC", "formation energy": "r²SCAN+SOC"}, "in_general": "The crystal is relaxed with density functional theory in a plane-wave PAW code, using r²SCAN, a meta-GGA functional, with spin. DFT starts from a learned potential's guess (PET-MAD or PET-OMat) where that lies near the starting structure, and from the starting structure too where the guess goes far. A few collinear magnetic orders are tried wherever a moment survives, and the relaxation keeps the starting symmetry unless such an order lowers it. All this is at 0 K, for perfectly ordered crystals, without zero-point energy, spin–orbit coupling, a Hubbard U or long-range dispersion forces.", "caveats": ["Grey tin, the reference for Sn, really lies about 0.02 eV per atom below white tin, the metal (Mehl et al., arXiv:2010.07168), and r²SCAN makes that 0.13. So a metal's formation energy can be about 0.1 eV too high for each Sn atom, as our fit to measured intermetallics also finds, with a wide scatter. That changes its energy above competing phases only as far as elemental Sn is one of those competing phases."]}, "notes": ["Grey tin, the reference for Sn, really lies about 0.02 eV per atom below white tin, the metal (Mehl et al., arXiv:2010.07168), and r²SCAN makes that 0.13. So a metal's formation energy can be about 0.1 eV too high for each Sn atom, as our fit to measured intermetallics also finds, with a wide scatter. That changes its energy above competing phases only as far as elemental Sn is one of those competing phases."], "structure": {"cell": {"a": 6.367}, "sites": [["Ir", "4a", 0, 0, 0], ["Sn", "8c", 0.25, 0.25, 0.25]], "relaxed_in": "r²SCAN", "starting_structure": "a measured one from the Crystallography Open Database", "before_relaxation": {"space_group": "Fm-3m", "cell": {"a": 6.338}, "sites": [["Ir", "4a", 0, 0, 0], ["Sn", "8c", 0.25, 0.25, 0.25]]}}, "values": {"volume_Å3_per_atom": 21.51, "density_g_per_cm3": 11.06, "formation_energy_eV_per_atom": -0.298, "cohesive_energy_eV_per_atom": 4.85, "band_gap_eV": 0.0, "formation_energy_with_spin_orbit_eV_per_atom": -0.284, "band_gap_with_spin_orbit_eV": 0.0, "magnetic_order": "none"}, "measured": ["Measured at an unlisted temperature: a = 6.338 Å (Wyckoff, Crystal Structures, volume 1, 1963; COD 9009019). The relaxed volume is 1.4% larger."], "notes_on_the_results": {"notes": ["Relaxed IrSn₂: space group Fm-3m, 3 atoms in the primitive cell, 21.51 Å³ per atom, 11.06 g/cm³", "Neighbours: Ir has 8 Sn at 2.76 Å [cube]. Sn has 4 Ir at 2.76 Å and 6 Sn at 3.18 Å.", "Formation energy: −0.298 eV per atom, from fcc Ir (space group Fm-3m) and grey Sn (space group Fd-3m).", "Magnetism: no moments. No lower state came from starting with parallel spins.", "Band gap (r²SCAN): none, so it is a metal. The density of states at the Fermi level, averaged over about 0.1 eV, is 0.40 per eV per atom.", "In r²SCAN it is a metal with spin–orbit coupling and without it. The coupling raises the density of states at the Fermi level by 0.02 per eV per atom, to 0.42.", "In r²SCAN the coupling raises the formation energy by 0.014 eV per atom, to −0.284."]}, "run_times": {"this_calculation": ["r²SCAN single point, 4 runs (3 atoms): from 4 s (5×5×5 k-mesh, spin-polarised) to 11 s (8×8×8 k-mesh, spin-polarised, light settings) on 4 vCPUs (Intel Xeon), summing to 28 s.", "r²SCAN relaxation, 2 runs (3 atoms): 5 s (8×8×8 k-mesh, 4 steps) and 20 s (15×15×15 k-mesh, 5 steps) on 4 vCPUs (Intel Xeon).", "r²SCAN single point with band energies (3 atoms, 9×9×9 k-mesh, bands at 132 k-points): 5 s on 4 vCPUs (Intel Xeon).", "r²SCAN single point with density of states (3 atoms, 13×13×13 k-mesh): 6 s on 4 vCPUs (Intel Xeon).", "r²SCAN+SOC single point with density of states (3 atoms, 13×13×13 k-mesh): 5 s on 16 vCPUs (AMD EPYC).", "Together these used 5.6 vCPU-minutes."]}}